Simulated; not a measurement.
{"formula": "SnSe0.25Te0.75", "space_group": "Pnma", "property": "random alloy", "of": {"alloy": "SnSe1-xTex", "x": 0.75}, "method": {"name": "r²SCAN+rVV10 on a special quasirandom cell of 80 atoms, at 0 K and without the entropy of mixing; the gap is HSE06's without spin–orbit coupling, self-consistent on one k-point, plus what a dense mesh adds in the end members, and with degenerate band edges averaged", "program": "Our DFT code, and icet 4.0 for the arrangement", "known_error": "In our tests on 27 semiconductors to which it gave under 1 eV, HSE06 missed the measured gap by 0.2 eV on average; in 15 alloys, mostly of tetrahedral semiconductors, its bowing was 0.2 eV off on average."}, "notes": ["A point with no name holds a band edge of an end member, and in the alloy may lie on a valley's slope.", "The distances are means over each shared site's 3 nearest atoms.", "The formation energy is relative to grey Sn, trigonal Te and trigonal Se.", "Coordinates of k are in the reciprocal axes of the conventional cell."], "structure": {"cell": {"a": 12.071, "b": 4.346, "c": 4.739}, "sites": [["Sn", "4c", 0.1189, 0.25, 0.0991], [{"Se": 0.25, "Te": 0.75}, "4c", 0.3564, 0.25, 0.0087]], "relaxed_in": "r²SCAN+rVV10", "starting_structure": "one between the relaxed SnSe and SnTe, both begun in the structure of SnSe, which is a calculated one from the Materials Project"}, "values": {"band_gap_eV": 0.69, "band_gap_with_spin_orbit_eV": null, "gap_type": "indirect", "valence_top_at": "near k = (0, 0, 0.37)", "conduction_bottom_at": "Γ", "least_direct_gap_eV": 1.12, "gaps_to_the_conduction_edge_at_other_points_eV": {"near k = (0, 0.3, 0.24)": 0.94, "near k = (0, 0.32, 0)": 0.95, "near k = (0, 0.22, 0)": 1.02}, "bowing_at_this_x_eV": 0.07, "end_members_gaps_in_this_structure_eV": {"SnSe": 1.04, "SnTe": 0.47}, "mixing_energy_meV_per_atom": 8.0, "interaction_parameter_eV_per_shared_site": 0.085, "formation_energy_eV_per_atom": -0.314, "density_g_per_cm3": 6.26, "volume_Å3_per_atom": 31.08, "volume_above_vegards_law_percent": 0.6, "mean_nearest_neighbour_distances_Å": {"Sn–Se": 2.78, "Sn–Te": 2.97}}, "ground_state": {"method": "r²SCAN+rVV10", "program": "our DFT code", "energy_above_hull_meV_per_atom": 18}, "repeats": [{"of": "a random alloy's supercell", "report": ["Where the record gives no value, any figure that this repeat has for it isn't a value either.", "VASP and our DFT code each calculated the alloy's cell and its end members' again in r²SCAN+rVV10, with the atoms held. The cell had fewer k-points than for its values, whose error the two codes share.", "VASP's mixing energy is 0.1 meV per atom lower, and its forces on the cell differ by up to 0.02 eV/Å.", "On those k-points the cell's gap is 0.53 eV in VASP, and 0.53 in our DFT code. HSE06 wasn't repeated."], "run_times": {"this_calculation": ["Our DFT code, r²SCAN+rVV10 single point with band energies (80 atoms, 1 k-point, bands at 2 k-points): 30 s on 16 vCPUs (AMD EPYC).", "Our DFT code, r²SCAN+rVV10 single point with band energies, 2 runs (8 atoms, bands at 2 k-points): 9 s (168 k-points) and 14 s (192 k-points) on 4 vCPUs (AMD EPYC)."]}}], "notes_on_the_results": {"notes": ["The gap with spin–orbit coupling has no value, since the coupling was calculated in r²SCAN+rVV10, whose gap is too small here, beside the coupling's strength in these elements, for its change to be carried over safely to HSE06.", "The bowing is of the gap from near k = (0, 0, 0.37) to Γ, which is 1.37 eV in SnSe and 0.48 in SnTe.", "Among measured and predicted phases the hull is of SnTe (Fm-3m) and SnSe (Pnma), and lies 10 meV per atom below the end members in this structure, from which the mixing energy is taken.", "The structure is the supercell's average, in SnSe's symmetry, and the atoms lie up to 0.18 Å from its sites. A learned potential took the relaxation's first steps, and DFT finished it.", "Another structure of this formula, one from Alexandria in space group P2/c, lies 4 meV per atom above the crystal, which counts as a tie, and its volume is about 2% smaller."]}, "run_times": {"this_property": ["Our DFT code, r²SCAN+rVV10 single point, 2 runs (8 atoms): 6 s (32 k-points) and 21 s (40 k-points, spin-polarised) on 4 vCPUs (Intel Xeon).", "Our DFT code, r²SCAN+rVV10 relaxation (8 atoms, 40 k-points, 9 steps): 10 s on 4 vCPUs (AMD EPYC).", "Our DFT code, r²SCAN+rVV10 relaxation (8 atoms, 192 k-points, 8 steps): 10 s on 16 vCPUs (AMD EPYC).", "Our DFT code, r²SCAN+rVV10 single point with band energies, 2 runs: 4 s (8 atoms, 48 k-points, bands at 84 k-points) and 88 s (80 atoms, 1 k-point, bands at 8 k-points) on 16 vCPUs.", "Our DFT code, r²SCAN+rVV10 single point with band energies, 5 runs (8 atoms): from 7 s (48 k-points, bands at 6 k-points) to 28 s (48 k-points, bands at 37 k-points) on 4 vCPUs (Intel Xeon), summing to 62 s.", "Our DFT code, r²SCAN+rVV10+SOC single point with band energies, 2 runs: 5 s (8 atoms, 32 k-points, bands at 14 k-points) and 5.8 min (80 atoms, 1 k-point, bands at 2 k-points) on 16 vCPUs.", "Our DFT code, r²SCAN+rVV10+SOC single point with band energies, 2 runs (8 atoms, 10 k-points, bands at 8 k-points): 22 to 24 s each on 4 vCPUs (Intel Xeon).", "The learned potential PET-MAD, first guess at the structure, which DFT may not use (8 atoms): 16 s on 4 vCPUs (AMD EPYC).", "Our DFT code, r²SCAN+rVV10 single point, 5 runs (8 atoms): from 6 s (50 k-points, light settings) to 13 s (80 k-points) on 4 vCPUs (AMD EPYC), summing to 49 s.", "Our DFT code, r²SCAN+rVV10 relaxation, 3 runs: from 13 s (8 atoms, 72 k-points, 9 steps) to 2.6 min (80 atoms, 2×2×2 k-mesh, 6 steps) on 16 vCPUs (AMD EPYC), summing to 3.1 min.", "Our DFT code, r²SCAN+rVV10 single point with band energies (8 atoms, 100 k-points, bands at 121 k-points): 9 s on 16 vCPUs (AMD EPYC).", "Our DFT code, r²SCAN+rVV10 single point with band energies, 3 runs (8 atoms, 100 k-points): from 8 s to 11 s (both of those: bands at 10 k-points) on 4 vCPUs (AMD EPYC), summing to 28 s.", "The learned potential PET-MAD, relaxations of the shaken end members, with the choice of their supercell (80 atoms): 45 s on 4 vCPUs (AMD EPYC).", "Our DFT code, HSE06 single point with band energies, 4 runs (8 atoms, bands at 8 k-points): from 34 s to 91 s (both of those: 72 k-points) on 16 vCPUs (Intel Xeon), summing to 3.7 min.", "icet and the learned potential PET-MAD, search for a special quasirandom structure, and its relaxation to start DFT from (80 atoms): 51 s on 4 vCPUs (AMD EPYC).", "Our DFT code, HSE06 single point with unfolded bands (80 atoms, 1 k-point, bands at 5 k-points): 40 min on 32 vCPUs (AMD EPYC).", "Our DFT code, HSE06 single point with unfolded bands (80 atoms, 1 k-point, bands at 2 k-points): 13 min on 60 vCPUs (Intel Xeon).", "Together these used 38 vCPU-hours.", "Of these, the runs added for a random alloy's supercell (methods run: r²SCAN+rVV10, a learned potential, HSE06, r²SCAN+rVV10+SOC) used 38 vCPU-hours.", "A calculation may also rest on runs that weren't added for it.", "Its runs, timed or not, include those on its pure end members."]}}